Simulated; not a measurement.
{"formula": "NiPS", "space_group": "P2_1/c", "property": "orbital make-up of the electronic states", "method": {"name": "r²SCAN, with Löwdin's projections of the states", "program": "our DFT code", "known_error": "In our tests on 61 crystals, our DFT code and VASP agreed within 0.05 eV on a centre and 1 point on a share nine times in ten, but another choice of orbitals often changes a share by 10 to 60% of itself, and typically moves a centre by 0.1 eV, or by 0.3 for an early metal's d and 0.7 for a metal's p."}, "notes": ["Our DFT code projects the states on free atoms' orbitals, made orthogonal by Löwdin's method, and our own script averages over energy, so counts and shares are approximate.", "A shell's centre is the mean energy of the middle 80% of its filled states, over all its element's atoms, and its marks are the means around their 10% and 90% points. Its count includes its share of the bonds, so a formally empty shell has one too.", "Energies are from the Fermi level, and states are counted down to −12 eV, or −17 for P 3p and S 3p. A shell may have gaps between its marks, so its centre is a mean and needn't be a level. Weight in a distant band can pull a mark far out, and the centre too.", "Densities of states are of both spins, and are converged to about 5%, except beside narrow peaks and in dips. Those at the Fermi level are averaged over about 0.1 eV, so beside a steep edge they take in its tail.", "The rest of the states lies in shells that aren't named, such as most elements' outer s, or in no orbital, as between the atoms. Most metals' empty p shells aren't projected on, so their neighbours' counts and shares take in part of that weight.", "The remaining notes are on the crystal's structure and ground state.", "r²SCAN can give a metal moments that are too large, or that the real one lacks, and can choose the wrong order."], "structure": {"cell": {"a": 5.715, "b": 5.553, "c": 5.702, "beta": 104.09}, "sites": [["Ni", "4e", 0.2453, 0.0054, 0.2487], ["P", "4e", 0.1481, 0.1158, 0.8494], ["S", "4e", 0.341, 0.6138, 0.1636]], "relaxed_in": "r²SCAN", "starting_structure": "a calculated one from the Alexandria database"}, "values": {"filled_shells": {"Ni 3d": {"electrons_per_atom": 8.7, "centre_eV": -3.27, "lower_mark_eV": -5.3, "upper_mark_eV": -2.0}, "P 3p": {"electrons_per_atom": 3.4, "centre_eV": -4.78, "lower_mark_eV": -9.6, "upper_mark_eV": -1.6}, "S 3p": {"electrons_per_atom": 4.5, "centre_eV": -5.07, "lower_mark_eV": -8.6, "upper_mark_eV": -2.0}}, "states_at_the_fermi_level_per_eV_per_atom": 0.42, "mean_states_per_eV_per_atom_in_ranges_from_the_fermi_level": {"−1.5 to 0 eV": 0.25, "−0.3 to 0 eV": 0.27, "0 to 0.3 eV": 0.62, "0 to 1.5 eV": 0.51}, "shares_at_the_fermi_level_percent": {"Ni 3d": 49, "P 3p": 25, "S 3p": 14, "the rest": 12}, "states_at_the_fermi_level_per_eV_per_atom_of_its_element": {"Ni 3d": 0.62, "P 3p": 0.31, "S 3p": 0.18}}, "ground_state": {"method": "r²SCAN", "program": "our DFT code", "energy_above_hull_meV_per_atom": 35, "magnetic_order": "ferromagnetic"}, "notes_on_the_results": {"notes": ["Within 1.5 eV of the Fermi level the density of states, per eV and atom and averaged over about 0.1 eV, is highest (0.63) at +0.15 eV. Within 1.5 eV of the Fermi level it is lowest (0.16) at −1.40 eV.", "The remaining notes are on the crystal's structure and ground state.", "The crystal lies 35 meV per atom above another structure of this formula, one built by analogy with a form of PdPS, in space group Pbcn."]}, "run_times": {"this_property": ["Our DFT code, r²SCAN single point with density of states (12 atoms, 7×7×7 k-mesh, 12×12×12 k-mesh for the density of states, spin-polarised): 2.5 min on 16 vCPUs (Intel Xeon)."]}}